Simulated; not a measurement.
{"formula": "C15H11FO", "space_group": "Cc", "property": "orbital make-up of the electronic states", "method": {"name": "r²SCAN+rVV10, with Löwdin's projections of the states", "program": "our DFT code", "known_error": "In our tests on 61 crystals, our DFT code and VASP agreed within 0.05 eV on a centre and 1 point on a share nine times in ten, but another choice of orbitals often changes a share by 10 to 60% of itself, and typically moves a centre by 0.1 eV, or by 0.3 for an early metal's d and 0.7 for a metal's p."}, "notes": ["Our DFT code projects the states on free atoms' orbitals, made orthogonal by Löwdin's method, and our own script averages over energy, so counts and shares are approximate.", "A shell's centre is the mean energy of the middle 80% of its filled states, over all its element's atoms, and its marks are the means around their 10% and 90% points. Its count includes its share of the bonds, so a formally empty shell has one too.", "What a shell has below the lowest energy that is counted, as in the 2s bands of N, O and F, is left out, so its count can be short.", "Energies are from the valence-band top, and states are counted down to −12 eV. A shell may have gaps between its marks, so its centre is a mean and needn't be a level. Weight in a distant band can pull a mark far out, and the centre too.", "The shares of the highest filled and the lowest empty state are means over any states that are degenerate with them. Those within 0.3 eV can differ, since a flatter band nearby can outweigh that state.", "The rest of the states lies in shells that aren't named, such as most elements' outer s, or in no orbital, as between the atoms.", "The remaining notes are on the crystal's structure and ground state.", "In a crystal of molecules, the gap in r²SCAN+rVV10 was typically 35 to 45% narrower than by G₀W₀ in our tests."], "values": {"filled_shells": {"C 2p": {"electrons_per_atom": 2.8, "centre_eV": -4.61, "lower_mark_eV": -9.4, "upper_mark_eV": -0.8}, "H 1s": {"electrons_per_atom": 0.7, "centre_eV": -5.62, "lower_mark_eV": -9.6, "upper_mark_eV": -2.8}, "O 2p": {"electrons_per_atom": 4.6, "centre_eV": -2.65, "lower_mark_eV": -6.0, "upper_mark_eV": -0.1}, "F 2p": {"electrons_per_atom": 5.3, "centre_eV": -6.07, "lower_mark_eV": -9.2, "upper_mark_eV": -3.2}}, "shares_within_0.3_eV_of_the_valence_band_top_percent": {"C 2p": 52, "O 2p": 43, "F 2p": 2, "H 1s": 1, "the rest": 3}, "shares_within_0.3_eV_of_the_conduction_band_bottom_percent": {"C 2p": 81, "O 2p": 14, "F 2p": 1, "the rest": 3}, "shares_of_the_highest_filled_state_percent": {"C 2p": 74, "O 2p": 21, "F 2p": 3, "the rest": 1}, "shares_of_the_lowest_empty_state_percent": {"C 2p": 83, "O 2p": 11, "F 2p": 2, "the rest": 4}}, "structure": {"cell": {"a": 24.689, "b": 5.624, "c": 7.518, "beta": 94.04}, "sites": [["C", "4a", 0, 0.0077, 0], ["C", "4a", 0.0202, 0.44, 0.1722], ["C", "4a", 0.0519, 0.0735, 0.0633], ["C", "4a", 0.0632, 0.2871, 0.1494], ["C", "4a", 0.1729, 0.268, 0.8656], ["C", "4a", 0.194, 0.4532, 0.9723], ["C", "4a", 0.205, 0.0724, 0.8319], ["C", "4a", 0.247, 0.4415, 0.0462], ["C", "4a", 0.2581, 0.0603, 0.9063], ["C", "4a", 0.2796, 0.2447, 0.0143], ["C", "4a", 0.3356, 0.2406, 0.1026], ["C", "4a", 0.3723, 0.0439, 0.0643], ["C", "4a", 0.4241, 0.0525, 0.1326], ["C", "4a", 0.4574, 0.3387, 0.5249], ["C", "4a", 0.4669, 0.1185, 0.6096], ["H", "4a", 0.0275, 0.3917, 0.7403], ["H", "4a", 0.1044, 0.3295, 0.1977], ["H", "4a", 0.1314, 0.2757, 0.8084], ["H", "4a", 0.1692, 0.3933, 0.4981], ["H", "4a", 0.189, 0.0709, 0.2473], ["H", "4a", 0.2639, 0.4174, 0.6311], ["H", "4a", 0.282, 0.0959, 0.3811], ["H", "4a", 0.3577, 0.1029, 0.4809], ["H", "4a", 0.4166, 0.3902, 0.4772], ["H", "4a", 0.4358, 0.2088, 0.2108], ["H", "4a", 0.4935, 0.3386, 0.9333], ["O", "4a", 0.3501, 0.3998, 0.2082], ["F", "4a", 0.0931, 0.0794, 0.5414]], "relaxed_in": "r²SCAN+rVV10", "starting_structure": "a measured one from the Crystallography Open Database"}, "ground_state": {"method": "r²SCAN+rVV10", "program": "our DFT code", "energy_above_hull_meV_per_atom": 218, "magnetic_order": "none"}, "run_times": {"this_property": ["Our DFT code, r²SCAN+rVV10 single point with density of states (56 atoms, 100 k-points, 800-point k-mesh for the density of states): 6.0 min on 16 vCPUs (Intel Xeon)."]}}